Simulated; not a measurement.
{"material": "amorphous B₀.₈Al₀.₂O₁.₅ on monolayer WS₂", "family": "amorphous insulators on monolayer channels", "design": {"channel": "WS2", "host": "B", "guest": "Al", "share": 0.2, "nitrogen": 0}, "what": "one periodic stack of amorphous B₀.₈Al₀.₂O₁.₅ and monolayer WS₂, with two interfaces", "formula": "Al11W12B45H8O88S24", "method": "A stack is periodic, with one perfect trigonal prismatic sheet of 12 formula units between the two faces of a film of the insulator. The film was melted and quenched alone by the learned potential PET-MAD, with every mass set to 25 u, and four hydrogens on each face, which extra anions balance (two H₂O in an oxide). Restraints kept it within 21 Å, the anions apart, and each hydrogen on an anion near its face. That potential, with D3's dispersion, laid the sheet on the film and set the stack's height. Then r²SCAN+rVV10 relaxed its atoms for up to about eight steps at Γ, and r²SCAN at one other k-point lined up the sheet and the film's middle by the potentials at their atoms. The insulator's edges are medians over 6 cells of the glass alone, which PET-MAD quenched and r²SCAN relaxed. They are from PBE0 with 1/ε∞ of exact exchange, in one snapshot of PET-MAD's zero-point and 300 K vibrations. The sheet is cut from the 2H crystal, as r²SCAN+rVV10 relaxes that. Its edges are the free sheet's in HSE06, each moved as spin–orbit coupling moves r²SCAN's. The code is our DFT code, but for the crystal, the spin–orbit shifts and the glass's ε∞, which are VASP's.", "check_against_measurements": {"summary": "This method failed its check, against 20 barriers for holes by photoemission on MoS₂ and WS₂ of one or more layers. A change of insulator was 1.31 eV off (root mean square), where 0.5 was allowed and predicting no change gives 1.28. The values were 1.0 eV off, and the worst, one each of TiO₂ and ZnO, 2.5 eV. Three changes of channel on silica were 0.95 eV off, against 0.57. Six conduction edges by internal photoemission were from 0.4 eV too low to 1.4 eV too high. These figures are from before hydrogen was tethered to the anions in the melt. The channel's gap, which the barrier for electrons subtracts, is unchecked, as are the density, the permittivity and the bonds.", "properties": {}}, "caveats": ["The barriers rest on the dipoles of the film's faces, which the potential and the assumed amount of hydrogen set, and the standard errors leave that out. The potential feels no long-range field, and nothing keeps a film unpolarised. So a stack's barriers are for the film's middle, between faces whose own can differ by 2 eV. An insulator that is grown on a sheet may meet it quite differently, and its screening of the sheet's gap isn't included.", "A stack has a gap if r²SCAN gives it over 0.3 eV at its one k-point. The others are averaged in, and the mean is unsound if they are the majority.", "By our own rule, a cell is partly crystallised if its cations' strongest Bragg peak is over half a perfect crystal's. Glassy ones have 0.15 to 0.4 of it, and some lie between.", "The hybrid's gaps of these glasses can miss those of real films by about 2 eV either way. Silica's is 9.9 eV against a measured 8.9 (Afanas'ev and Stesmans, 2000).", "The quick quench leaves defects in some films, such as molecules of water, or silicon with under four anions."], "this_stack": {"electron_barrier_ev": 4.645, "hole_barrier_ev": 2.581, "r2scan_gap_at_one_k_point_ev": 0.772}, "mean_of_all_stacks": {"electron_barrier_ev": 3.099, "hole_barrier_ev": 4.127, "percent_with_a_gap": 100.0}, "partly_crystallised": false, "strongest_bragg_peak_of_the_cations": 0.218, "closest_pair_across_without_hydrogen": {"atoms": "S–O", "angstrom": 1.57}, "hydrogens_on_no_anion": 0, "quench_ps": 15.3, "structure_from_learned_potential": {"lattice_angstrom": [[10.97, 0.0, 0.0], [-5.485, 9.5, 0.0], [0.0, 0.0, 27.189]], "sites_fractional": [["W", 0.1554, 0.6858, 0.0553], ["S", 0.8211, 0.3519, 0.9975], ["S", 0.8213, 0.3531, 0.1125], ["W", 0.3212, 0.0192, 0.0551], ["S", 0.9891, 0.6851, 0.9983], ["S", 0.9877, 0.6858, 0.1127], ["W", 0.1551, 0.1859, 0.0546], ["S", 0.8231, 0.8541, 0.9972], ["S", 0.8221, 0.8533, 0.1119], ["W", 0.322, 0.5198, 0.0542], ["S", 0.988, 0.1861, 0.9976], ["S", 0.9891, 0.1866, 0.1126], ["W", 0.489, 0.8535, 0.0546], ["S", 0.1542, 0.5191, 0.9974], ["S", 0.1557, 0.519, 0.1124], ["W", 0.4873, 0.3521, 0.0543], ["S", 0.1552, 0.0191, 0.9973], ["S", 0.1545, 0.0198, 0.1122], ["W", 0.6557, 0.6874, 0.0541], ["S", 0.3213, 0.3525, 0.9966], ["S", 0.3214, 0.3535, 0.1109], ["W", 0.8213, 0.0199, 0.0554], ["S", 0.4888, 0.6872, 0.9967], ["S", 0.4896, 0.6871, 0.1113], ["W", 0.6549, 0.1854, 0.0555], ["S", 0.3211, 0.8527, 0.9975], ["S", 0.3227, 0.8534, 0.1125], ["W", 0.822, 0.5191, 0.0548], ["S", 0.4883, 0.1849, 0.9976], ["S", 0.4882, 0.187, 0.1125], ["W", 0.9888, 0.8528, 0.0548], ["S", 0.6546, 0.5192, 0.9975], ["S", 0.6545, 0.5198, 0.1104], ["W", 0.988, 0.3526, 0.0552], ["S", 0.6556, 0.0199, 0.9974], ["S", 0.6562, 0.021, 0.1131], ["O", 0.0268, 0.3143, 0.5096], ["B", 0.2085, 0.4292, 0.5994], ["O", 0.3782, 0.3257, 0.7676], ["B", 0.4629, 0.9775, 0.6881], ["O", 0.3773, 0.9758, 0.3622], ["B", 0.6897, 0.8676, 0.7907], ["B", 0.2932, 0.5088, 0.6781], ["O", 0.831, 0.22, 0.392], ["O", 0.1639, 0.6614, 0.8661], ["O", 0.7375, 0.7848, 0.5707], ["O", 0.2717, 0.9058, 0.8454], ["B", 0.2495, 0.5017, 0.355], ["B", 0.384, 0.9542, 0.541], ["O", 0.743, 0.1542, 0.1874], ["O", 0.0975, 0.5489, 0.4441], ["B", 0.7347, 0.7105, 0.6093], ["B", 0.9709, 0.1698, 0.4978], ["O", 0.2445, 0.4929, 0.2316], ["O", 0.0378, 0.67, 0.333], ["B", 0.3667, 0.8695, 0.3907], ["O", 0.4182, 0.0647, 0.6713], ["O", 0.1416, 0.139, 0.7701], ["O", 0.4156, 0.028, 0.5855], ["O", 0.6541, 0.6866, 0.3076], ["Al", 0.5959, 0.4173, 0.6426], ["O", 0.9043, 0.7671, 0.3598], ["O", 0.0651, 0.3506, 0.604], ["O", 0.2697, 0.2714, 0.2867], ["O", 0.9913, 0.1423, 0.4515], ["B", 0.069, 0.4124, 0.5542], ["O", 0.303, 0.8118, 0.5452], ["O", 0.3674, 0.5763, 0.329], ["O", 0.4719, 0.8446, 0.398], ["B", 0.9494, 0.6524, 0.8956], ["O", 0.0244, 0.1275, 0.3427], ["O", 0.8054, 0.7897, 0.6525], ["O", 0.814, 0.9651, 0.8125], ["O", 0.3824, 0.7008, 0.7729], ["B", 0.2827, 0.626, 0.2515], ["B", 0.1624, 0.6374, 0.4091], ["B", 0.2313, 0.9611, 0.8077], ["B", 0.3113, 0.5622, 0.7651], ["O", 0.6582, 0.7313, 0.788], ["Al", 0.7402, 0.9124, 0.5342], ["O", 0.9905, 0.2031, 0.812], ["B", 0.6387, 0.1151, 0.2193], ["O", 0.6994, 0.7068, 0.2072], ["O", 0.4086, 0.9008, 0.7306], ["B", 0.0246, 0.5575, 0.8766], ["O", 0.8137, 0.6214, 0.9008], ["O", 0.4314, 0.7759, 0.6093], ["Al", 0.7674, 0.8033, 0.3577], ["Al", 0.9714, 0.4368, 0.4838], ["O", 0.8465, 0.929, 0.2978], ["O", 0.8956, 0.0724, 0.5325], ["Al", 0.0309, 0.389, 0.8062], ["O", 0.7746, 0.9429, 0.3922], ["B", 0.5458, 0.9048, 0.6176], ["O", 0.6767, 0.1536, 0.5229], ["O", 0.932, 0.8481, 0.7269], ["O", 0.0038, 0.5649, 0.6741], ["O", 0.2396, 0.208, 0.2028], ["O", 0.3144, 0.2885, 0.8704], ["B", 0.1886, 0.1917, 0.2503], ["B", 0.2819, 0.189, 0.7784], ["O", 0.1072, 0.8777, 0.7841], ["O", 0.7277, 0.2251, 0.6037], ["O", 0.6379, 0.2185, 0.2518], ["O", 0.322, 0.098, 0.7951], ["B", 0.8537, 0.7521, 0.6909], ["O", 0.6478, 0.9807, 0.5815], ["O", 0.8446, 0.2397, 0.678], ["Al", 0.247, 0.2555, 0.3504], ["Al", 0.7399, 0.4147, 0.2568], ["B", 0.9218, 0.275, 0.7198], ["Al", 0.7859, 0.7686, 0.2629], ["O", 0.4899, 0.1996, 0.331], ["O", 0.2136, 0.569, 0.6867], ["O", 0.6698, 0.5686, 0.61], ["O", 0.0579, 0.7926, 0.8921], ["O", 0.6305, 0.8659, 0.4858], ["Al", 0.9122, 0.1187, 0.3944], ["O", 0.6105, 0.6869, 0.3973], ["B", 0.9703, 0.8176, 0.7709], ["O", 0.9113, 0.7191, 0.2736], ["O", 0.6505, 0.5511, 0.8355], ["B", 0.0476, 0.1807, 0.7662], ["O", 0.4662, 0.5074, 0.2054], ["B", 0.4657, 0.8359, 0.757], ["O", 0.2062, 0.4667, 0.7913], ["O", 0.6308, 0.3787, 0.89], ["Al", 0.6101, 0.8359, 0.4243], ["B", 0.7829, 0.2856, 0.6466], ["B", 0.3039, 0.7477, 0.588], ["O", 0.4375, 0.0164, 0.4973], ["O", 0.0002, 0.4871, 0.5456], ["O", 0.3039, 0.4479, 0.6378], ["O", 0.4838, 0.2567, 0.6163], ["O", 0.2049, 0.3785, 0.3766], ["O", 0.6586, 0.471, 0.2142], ["O", 0.1832, 0.6847, 0.6161], ["B", 0.8617, 0.0954, 0.8318], ["O", 0.2344, 0.777, 0.4102], ["O", 0.2078, 0.6703, 0.2764], ["O", 0.0021, 0.2076, 0.7243], ["B", 0.7585, 0.2444, 0.4267], ["O", 0.6039, 0.9117, 0.7713], ["O", 0.8254, 0.6142, 0.6975], ["B", 0.9488, 0.7219, 0.3216], ["B", 0.6149, 0.5643, 0.209], ["O", 0.2356, 0.4974, 0.5564], ["O", 0.4219, 0.7018, 0.2326], ["O", 0.7602, 0.4003, 0.6598], ["O", 0.5204, 0.9874, 0.2267], ["B", 0.8696, 0.5318, 0.6769], ["B", 0.5772, 0.1019, 0.4852], ["B", 0.3888, 0.5636, 0.2203], ["O", 0.9761, 0.424, 0.8611], ["O", 0.4635, 0.3944, 0.3547], ["Al", 0.5197, 0.576, 0.3476], ["O", 0.7966, 0.125, 0.8674], ["O", 0.5662, 0.9665, 0.6628], ["B", 0.4268, 0.4137, 0.7287], ["O", 0.9107, 0.4541, 0.2464], ["O", 0.9246, 0.3621, 0.7552], ["O", 0.2705, 0.1195, 0.3729], ["O", 0.363, 0.5076, 0.7235], ["B", 0.1333, 0.6038, 0.6559], ["O", 0.051, 0.0842, 0.2569], ["O", 0.8124, 0.3621, 0.4546], ["O", 0.8704, 0.7207, 0.8027], ["B", 0.1694, 0.79, 0.8691], ["O", 0.1657, 0.5725, 0.3591], ["B", 0.7008, 0.5157, 0.876], ["B", 0.73, 0.6705, 0.8084], ["O", 0.6703, 0.4287, 0.313], ["O", 0.5219, 0.4306, 0.6974], ["B", 0.544, 0.3432, 0.3332], ["B", 0.6879, 0.1231, 0.5693], ["B", 0.1319, 0.6373, 0.3186], ["O", 0.6183, 0.1392, 0.4386], ["B", 0.9758, 0.0497, 0.2998], ["B", 0.4397, 0.1213, 0.623], ["B", 0.3729, 0.0962, 0.3574], ["H", 0.5223, 0.9028, 0.2183], ["H", 0.5707, 0.1787, 0.2796], ["H", 0.3332, 0.2896, 0.2031], ["H", 0.9236, 0.3768, 0.2372], ["H", 0.369, 0.3783, 0.8545], ["H", 0.841, 0.2241, 0.8764], ["H", 0.6684, 0.3613, 0.9196], ["H", 0.3853, 0.266, 0.8804]]}, "structure_after_r2scan": {"lattice_angstrom": [[10.97, 0.0, 0.0], [-5.485, 9.5, 0.0], [0.0, 0.0, 27.189]], "sites_fractional": [["W", 0.109, 0.7217, 0.0607], ["S", 0.7766, 0.3883, 0.0015], ["S", 0.7772, 0.3904, 0.1179], ["W", 0.2747, 0.0541, 0.0603], ["S", 0.9437, 0.722, 0.0031], ["S", 0.9406, 0.7209, 0.1179], ["W", 0.1089, 0.2213, 0.0594], ["S", 0.7766, 0.8892, 0.0013], ["S", 0.7755, 0.8874, 0.1175], ["W", 0.276, 0.5551, 0.0597], ["S", 0.943, 0.2225, 0.0016], ["S", 0.9452, 0.2232, 0.1179], ["W", 0.4396, 0.8859, 0.0616], ["S", 0.1094, 0.5561, 0.0023], ["S", 0.1091, 0.5541, 0.1181], ["W", 0.4408, 0.3871, 0.0587], ["S", 0.1089, 0.0539, 0.0018], ["S", 0.1069, 0.0536, 0.1175], ["W", 0.6092, 0.723, 0.059], ["S", 0.2746, 0.3886, 0.0015], ["S", 0.275, 0.3872, 0.1166], ["W", 0.7796, 0.0562, 0.0599], ["S", 0.4415, 0.7233, 0.0022], ["S", 0.4431, 0.7193, 0.1181], ["W", 0.6098, 0.2258, 0.06], ["S", 0.2757, 0.8876, 0.003], ["S", 0.2729, 0.8881, 0.119], ["W", 0.7764, 0.5545, 0.0592], ["S", 0.4404, 0.2194, 0.0019], ["S", 0.4415, 0.2228, 0.1177], ["W", 0.9415, 0.8879, 0.0596], ["S", 0.609, 0.5551, 0.0011], ["S", 0.6085, 0.5549, 0.1144], ["W", 0.9426, 0.3884, 0.0599], ["S", 0.608, 0.0543, 0.0038], ["S", 0.6147, 0.0612, 0.1148], ["O", 0.0873, 0.3053, 0.5039], ["B", 0.2622, 0.4141, 0.596], ["O", 0.4131, 0.3264, 0.7675], ["B", 0.4862, 0.9814, 0.685], ["O", 0.4122, 0.978, 0.3676], ["B", 0.7147, 0.8634, 0.7837], ["B", 0.3325, 0.505, 0.6737], ["O", 0.8564, 0.2141, 0.3858], ["O", 0.155, 0.6544, 0.857], ["O", 0.7597, 0.7873, 0.5718], ["O", 0.2671, 0.9068, 0.8558], ["B", 0.2382, 0.4723, 0.3629], ["B", 0.4216, 0.9661, 0.5374], ["O", 0.6467, 0.0878, 0.1712], ["O", 0.1492, 0.5754, 0.4569], ["B", 0.7621, 0.7135, 0.6098], ["B", 0.0048, 0.1575, 0.4942], ["O", 0.2287, 0.4657, 0.2402], ["O", 0.9892, 0.5991, 0.3379], ["B", 0.3709, 0.8573, 0.3931], ["O", 0.4323, 0.0599, 0.6679], ["O", 0.174, 0.1476, 0.7622], ["O", 0.4445, 0.0373, 0.5819], ["O", 0.6415, 0.6723, 0.3116], ["Al", 0.6233, 0.4204, 0.6423], ["O", 0.8926, 0.7386, 0.3606], ["O", 0.1252, 0.3093, 0.5976], ["O", 0.2731, 0.2577, 0.2889], ["O", 0.0027, 0.1168, 0.4476], ["B", 0.1144, 0.3815, 0.5528], ["O", 0.3573, 0.8233, 0.5405], ["O", 0.3578, 0.5592, 0.3395], ["O", 0.4603, 0.8183, 0.4099], ["B", 0.9372, 0.6282, 0.8908], ["O", 0.0339, 0.1004, 0.3424], ["O", 0.8317, 0.7907, 0.6534], ["O", 0.8412, 0.9597, 0.8043], ["O", 0.405, 0.6991, 0.7677], ["B", 0.2591, 0.5958, 0.26], ["B", 0.174, 0.6312, 0.4135], ["B", 0.2392, 0.9682, 0.8169], ["B", 0.3382, 0.5603, 0.7611], ["O", 0.6762, 0.7247, 0.783], ["Al", 0.7701, 0.917, 0.5347], ["O", 0.0099, 0.2005, 0.8009], ["B", 0.5609, 0.0692, 0.2157], ["O", 0.6855, 0.7023, 0.2102], ["O", 0.4314, 0.899, 0.7263], ["B", 0.0184, 0.5434, 0.866], ["O", 0.8017, 0.5894, 0.9009], ["O", 0.4739, 0.7874, 0.6087], ["Al", 0.7618, 0.7846, 0.3606], ["Al", 0.0202, 0.427, 0.4868], ["O", 0.8565, 0.9063, 0.2974], ["O", 0.9299, 0.0711, 0.5317], ["Al", 0.0519, 0.3875, 0.7967], ["O", 0.7707, 0.9298, 0.3901], ["B", 0.5848, 0.9187, 0.617], ["O", 0.7098, 0.1561, 0.5186], ["O", 0.9501, 0.8482, 0.7293], ["O", 0.0385, 0.5585, 0.6618], ["O", 0.254, 0.2039, 0.2045], ["O", 0.2874, 0.2951, 0.862], ["B", 0.1981, 0.1777, 0.2514], ["B", 0.3069, 0.1952, 0.7803], ["O", 0.1182, 0.8892, 0.7907], ["O", 0.7421, 0.2339, 0.599], ["O", 0.6073, 0.1848, 0.2431], ["O", 0.3349, 0.1043, 0.8053], ["B", 0.8869, 0.7559, 0.6907], ["O", 0.6857, 0.994, 0.5806], ["O", 0.8896, 0.253, 0.6645], ["Al", 0.2454, 0.2301, 0.3522], ["Al", 0.7649, 0.4632, 0.2582], ["B", 0.9611, 0.2839, 0.7075], ["Al", 0.7703, 0.7454, 0.2661], ["O", 0.4904, 0.1869, 0.3277], ["O", 0.2469, 0.5602, 0.6773], ["O", 0.7021, 0.5719, 0.6103], ["O", 0.0446, 0.7673, 0.8958], ["O", 0.6581, 0.8718, 0.4873], ["Al", 0.921, 0.1002, 0.3922], ["O", 0.6117, 0.673, 0.4021], ["B", 0.9848, 0.8189, 0.7739], ["O", 0.869, 0.6557, 0.2767], ["O", 0.6566, 0.5409, 0.8307], ["B", 0.0762, 0.1828, 0.7563], ["O", 0.454, 0.4971, 0.2102], ["B", 0.4895, 0.8341, 0.7518], ["O", 0.2307, 0.4654, 0.7872], ["O", 0.5825, 0.3711, 0.8918], ["Al", 0.6139, 0.8258, 0.4281], ["B", 0.813, 0.2963, 0.6396], ["B", 0.351, 0.7571, 0.5836], ["O", 0.4704, 0.0337, 0.4937], ["O", 0.0286, 0.4417, 0.5511], ["O", 0.357, 0.4438, 0.6362], ["O", 0.5058, 0.261, 0.6174], ["O", 0.1973, 0.3461, 0.3809], ["O", 0.6535, 0.4697, 0.2128], ["O", 0.2254, 0.6903, 0.6087], ["B", 0.8854, 0.0913, 0.8221], ["O", 0.2259, 0.7647, 0.3979], ["O", 0.1806, 0.6328, 0.2865], ["O", 0.0381, 0.2144, 0.7137], ["B", 0.7982, 0.2475, 0.4234], ["O", 0.6288, 0.9085, 0.7651], ["O", 0.8844, 0.6287, 0.6953], ["B", 0.9181, 0.669, 0.3261], ["B", 0.603, 0.5584, 0.2098], ["O", 0.2804, 0.4939, 0.5563], ["O", 0.3972, 0.6801, 0.2408], ["O", 0.7915, 0.4074, 0.6571], ["O", 0.4492, 0.9438, 0.2256], ["B", 0.9107, 0.5377, 0.6713], ["B", 0.6103, 0.1147, 0.4811], ["B", 0.3714, 0.5443, 0.2276], ["O", 0.9811, 0.4136, 0.8494], ["O", 0.4637, 0.3787, 0.3567], ["Al", 0.5126, 0.5592, 0.354], ["O", 0.8183, 0.1176, 0.858], ["O", 0.5986, 0.983, 0.6612], ["B", 0.4636, 0.4165, 0.7294], ["O", 0.895, 0.4293, 0.2403], ["O", 0.9593, 0.3692, 0.7429], ["O", 0.2772, 0.0983, 0.3741], ["O", 0.3936, 0.5058, 0.7216], ["B", 0.1718, 0.6029, 0.6469], ["O", 0.0632, 0.0618, 0.2563], ["O", 0.8708, 0.3606, 0.4527], ["O", 0.8839, 0.7114, 0.8031], ["B", 0.1593, 0.7787, 0.8701], ["O", 0.1433, 0.5329, 0.3686], ["B", 0.683, 0.4987, 0.8747], ["B", 0.7427, 0.6613, 0.8053], ["O", 0.6688, 0.4161, 0.3125], ["O", 0.5664, 0.4415, 0.7], ["B", 0.5425, 0.3299, 0.3323], ["B", 0.7171, 0.1314, 0.5657], ["B", 0.1023, 0.5897, 0.3281], ["O", 0.6535, 0.1559, 0.4349], ["B", 0.987, 0.0254, 0.2992], ["B", 0.4613, 0.1244, 0.6208], ["B", 0.385, 0.0837, 0.3584], ["H", 0.4515, 0.8561, 0.2235], ["H", 0.5571, 0.1665, 0.2756], ["H", 0.3413, 0.2935, 0.2067], ["H", 0.8786, 0.3353, 0.2436], ["H", 0.3182, 0.3893, 0.8505], ["H", 0.8593, 0.2162, 0.8668], ["H", 0.6065, 0.3467, 0.923], ["H", 0.3732, 0.2994, 0.8736]]}, "definitions": "The barrier for holes is the channel's valence edge less the insulator's, and that for electrons is the insulator's conduction edge less the channel's. By our own rule, the glass's valence edge passes over one filled level for every 20 anions, which in oxides usually puts it 0.2 to 0.7 eV under the highest, and with nitrogen can put it further. Its conduction edge passes over up to as many empty levels that are spread over fewer than ten atoms.", "run_times": ["r²SCAN and HSE06 on the channel in our DFT code, 2 runs (3 to 12 atoms): 22 to 28 s each on 16 vCPUs (AMD EPYC, Intel Xeon).", "melt, quench and vibrations of the glass with PET-MAD, 6 runs (125 atoms): 2,141 to 2,921 s each on 4 vCPUs (AMD EPYC).", "r²SCAN relaxation of the glass in our DFT code, 6 runs (125 atoms): 354 to 1,582 s each on 16 vCPUs (AMD EPYC, Intel Xeon).", "levels of the glass in our DFT code, once with HSE06 and twice with dielectric-dependent PBE0, 6 runs (125 atoms): 179 to 398 s each on 16 vCPUs (AMD EPYC, Intel Xeon).", "melt and quench of the film with PET-MAD, 16 runs (152 atoms): 2,791 to 3,656 s each on 4 vCPUs (AMD EPYC).", "relaxation of the sheet on the film with PET-MAD and D3, 16 runs (188 atoms): 478 to 703 s each on 4 vCPUs (AMD EPYC).", "r²SCAN+rVV10 relaxation of the stack in our DFT code, 16 runs (188 atoms): 52 to 246 s each on 16 vCPUs (AMD EPYC, Intel Xeon)."]}